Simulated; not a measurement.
{"material": "ZrRh₃ on BeTe(001)", "family": "metallic compounds on III–V and II–VI semiconductors", "design": {"semiconductor": "BeTe", "face": "(001)", "contact": "ZrRh3"}, "name": "ZrRh₃ on BeTe(001)", "semiconductor": "BeTe", "semiconductor_face": "(001)", "contact": "ZrRh3", "contact_structure": "relaxed from COD 1539035", "contact_space_group": "Pm-3m", "spin": "none, so any magnetic order is left out", "terminating_element": null, "segregated_element": null, "method": "Periodic cells of alternating semiconductor and contact, each with two interfaces and its own orientation of the contact, which takes the strain. The learned potential PET-MAD chose each cell's endings and arrangement. Our DFT code then relaxed all but the semiconductor's middle in r²SCAN (PAW, 480 eV). A barrier joins r²SCAN's Fermi level to the bulk's HSE06 band edges through the electrostatic potential in that middle, with spin–orbit coupling in the valence edge. It and the interface energy are means of the cell's two interfaces. The interface energy is against the bulk semiconductor and the strained contact, whose strain energy is the learned potential's, at the chemical potentials given, and against the pure element for any added atoms. A relaxation has settled once its forces are under 0.12 eV/Å and the next step promises under 0.03 eV, or once they are under 0.35 eV/Å and two steps have gained under 0.03 eV.", "check_against_measurements": {"summary": "This method failed its comparison with measurements on such contacts. Against 47 published barriers of cleanly laid contacts on III–V crystals, nearly all pure metals and two on an antimony-covered face, it was 0.30 eV off (root mean square), and 0.19 eV too low on average. The difference between two contacts on one crystal was 0.22 eV off, which is worse than the 0.17 eV of predicting none, though the difference between two semiconductors under one metal did beat that. These compounds, the ordered alloys and interface energies are unchecked. So these values are this method's, and aren't known to be a real contact's.", "properties": {}}, "notes": ["every interface is clean and at 0 K; the search lets the outer 3 to 4 Å of each crystal mix, which for a reactive metal can take up most or all of the contact, as that may be only 11 Å thick", "the search is short and can miss the lowest arrangement, and the barriers have no image lowering or band bending", "the k-mesh is shifted to leave out the zone's centre, so states at a band's very edge aren't sampled; a negative barrier means that the Fermi level lies in the band, and its size is rough", "VASP supplied the band edges' small steps from the k-mesh to the true extrema, and the spin–orbit shift", "the comparison with measurements above has no II–VI crystal; in a separate one, electron barriers on ZnS, ZnTe and CdTe were nearly 0.4 eV too low"], "caution": "Some of these results are doubtful; see the notes after them.", "electron_barrier_eV": 1.57, "hole_barrier_eV": 0.84, "hse06_band_gap_eV": 2.41, "interface_energy_J_per_m2": 0.5, "values_are": "means over the cells", "cells_without_a_result": 0, "barrier_standard_error_eV": 0.73, "barrier_standard_error_is": "from these cells' scatter", "chemical_potentials_against_the_elements_eV": {"Be": -0.47, "Te": -0.47, "Zr": -1.49, "Rh": -0.5}, "cells": [{"contact_face": "(100)", "contact_strains_percent": [1.9, 1.9], "area_angstrom2": 64.1, "formula": "Be32Rh40Te36Zr16", "electron_barrier_eV": 0.83, "hole_barrier_eV": 1.58, "interface_energy_J_per_m2": 0.31, "k_mesh": [4, 4, 1], "largest_force_eV_per_angstrom": 0.037, "relaxation_settled": true, "thickest_mixed_layer_angstrom": 0.0, "contact_atoms": 56, "contact_atoms_over_3.6_angstrom_from_the_semiconductors": 40, "structure_from_the_learned_potential": {"lattice_angstrom": [[8.005, 0.0, 0.0], [0.0, 8.005, 0.0], [1.997, -1.998, 38.336]], "species": ["Rh", "Rh", "Rh", "Rh", "Rh", "Rh", "Rh", "Rh", "Zr", "Zr", "Zr", "Zr", "Rh", "Rh", "Rh", "Rh", "Te", "Te", "Te", "Te", "Be", "Be", "Be", "Be", "Te", "Te", "Te", "Te", "Be", "Be", "Be", "Be", "Te", "Te", "Te", "Te", "Be", "Be", "Be", "Be", "Te", "Te", "Te", "Te", "Be", "Be", "Be", "Be", "Te", "Te", "Te", "Te", "Be", "Be", "Be", "Be", "Te", "Te", "Te", "Te", "Be", "Be", "Be", "Be", "Te", "Te", "Te", "Te", "Be", "Be", "Be", "Be", "Te", "Te", "Te", "Te", "Be", "Be", "Be", "Be", "Te", "Te", "Te", "Te", "Rh", "Rh", "Rh", "Rh", "Zr", "Zr", "Zr", "Zr", "Rh", "Rh", "Rh", "Rh", "Rh", "Rh", "Rh", "Rh", "Zr", "Zr", "Zr", "Zr", "Rh", "Rh", "Rh", "Rh", "Rh", "Rh", "Rh", "Rh", "Rh", "Rh", "Rh", "Rh", "Zr", "Zr", "Zr", "Zr", "Rh", "Rh", "Rh", "Rh"], "cartesian_positions_angstrom": [[2.005, 3.998, -15.291], [2.005, 8.001, -15.291], [6.008, 8.001, -15.291], [6.008, 3.998, -15.291], [4.005, 1.997, -15.274], [4.005, 6.0, -15.274], [8.008, 1.997, -15.274], [8.008, 6.0, -15.274], [2.003, 6.001, -13.544], [2.003, 1.999, -13.544], [6.005, 6.001, -13.544], [6.005, 1.998, -13.544], [8.007, 4.001, -13.253], [4.004, -0.002, -13.253], [8.007, -0.002, -13.253], [4.004, 4.001, -13.253], [8.006, 2.002, -11.338], [8.006, 6.005, -11.338], [4.004, 6.005, -11.338], [4.004, 2.002, -11.338], [2.001, 6.004, -9.883], [6.004, 6.004, -9.883], [6.004, 2.0, -9.883], [2.001, 2.0, -9.883], [2.005, 4.002, -8.509], [6.007, 4.002, -8.51], [6.007, 8.004, -8.507], [2.005, 8.004, -8.507], [8.007, 4.003, -7.065], [4.005, 4.003, -7.065], [8.007, 0.001, -7.063], [4.004, 0.001, -7.063], [4.004, 6.002, -5.676], [4.004, 2.002, -5.676], [0.001, 6.002, -5.676], [0.001, 2.002, -5.676], [6.004, 2.001, -4.245], [6.004, 6.004, -4.245], [2.001, 2.001, -4.245], [2.001, 6.004, -4.245], [6.004, 4.002, -2.83], [6.004, 8.005, -2.83], [2.001, 4.002, -2.83], [2.001, 8.005, -2.83], [0.0, 0.0, -1.415], [0.0, 4.002, -1.415], [4.002, 0.0, -1.415], [4.002, 4.002, -1.415], [0.0, 2.001, 0.0], [0.0, 6.004, 0.0], [4.002, 2.001, 0.0], [4.002, 6.004, 0.0], [2.001, 6.004, 1.415], [2.001, 2.001, 1.415], [6.004, 6.004, 1.415], [6.004, 2.001, 1.415], [2.001, 8.005, 2.83], [2.001, 4.002, 2.83], [6.004, 8.005, 2.83], [6.004, 4.002, 2.83], [4.002, 4.002, 4.245], [4.002, 0.0, 4.245], [8.005, 4.002, 4.245], [8.005, 0.0, 4.245], [4.002, 6.002, 5.673], [4.002, 2.0, 5.673], [-0.002, 6.002, 5.673], [-0.002, 2.0, 5.673], [1.999, 2.001, 7.062], [1.999, 6.003, 7.062], [6.001, 2.001, 7.064], [6.001, 6.003, 7.064], [2.0, 4.0, 8.502], [2.0, -0.002, 8.502], [6.002, 4.0, 8.504], [6.002, -0.002, 8.504], [4.0, 4.001, 9.882], [4.0, -0.001, 9.882], [-0.002, 4.001, 9.882], [-0.002, -0.001, 9.882], [8.002, 1.997, 11.335], [8.002, 6.0, 11.334], [3.999, 6.0, 11.335], [3.999, 1.997, 11.334], [2.001, 6.002, 13.252], [6.003, 6.002, 13.253], [6.003, 2.0, 13.253], [2.001, 2.0, 13.253], [3.998, -0.002, 13.544], [8.0, -0.002, 13.544], [3.998, 4.0, 13.544], [8.0, 4.0, 13.544], [-0.002, 1.998, 15.272], [4.001, 6.001, 15.272], [-0.002, 6.001, 15.272], [4.001, 1.998, 15.272], [1.998, 3.999, 15.289], [6.0, -0.003, 15.289], [1.998, -0.003, 15.289], [6.0, 3.999, 15.289], [8.001, 4.002, 17.253], [8.001, 0.0, 17.253], [3.998, 4.002, 17.253], [3.999, 0.0, 17.253], [2.0, 6.002, 17.225], [2.0, 2.0, 17.225], [6.002, 6.002, 17.225], [6.002, 2.0, 17.225], [2.0, 4.001, 19.162], [2.0, -0.002, 19.162], [6.002, 4.001, 19.162], [6.002, -0.002, 19.162], [-0.001, 6.003, 19.171], [-0.001, 2.0, 19.171], [4.001, 6.003, 19.171], [4.001, 2.0, 19.171], [8.001, 4.004, 21.079], [8.001, 0.002, 21.079], [3.999, 4.004, 21.079], [3.999, 0.001, 21.079], [2.0, 6.004, 21.111], [2.0, 2.001, 21.111], [6.002, 6.004, 21.111], [6.002, 2.001, 21.111]]}, "structure_relaxed_in_r2scan": {"lattice_angstrom": [[8.005, 0.0, 0.0], [0.0, 8.005, 0.0], [1.995, -2.001, 38.305]], "species": ["Rh", "Rh", "Rh", "Rh", "Rh", "Rh", "Rh", "Rh", "Zr", "Zr", "Zr", "Zr", "Rh", "Rh", "Rh", "Rh", "Te", "Te", "Te", "Te", "Be", "Be", "Be", "Be", "Te", "Te", "Te", "Te", "Be", "Be", "Be", "Be", "Te", "Te", "Te", "Te", "Be", "Be", "Be", "Be", "Te", "Te", "Te", "Te", "Be", "Be", "Be", "Be", "Te", "Te", "Te", "Te", "Be", "Be", "Be", "Be", "Te", "Te", "Te", "Te", "Be", "Be", "Be", "Be", "Te", "Te", "Te", "Te", "Be", "Be", "Be", "Be", "Te", "Te", "Te", "Te", "Be", "Be", "Be", "Be", "Te", "Te", "Te", "Te", "Rh", "Rh", "Rh", "Rh", "Zr", "Zr", "Zr", "Zr", "Rh", "Rh", "Rh", "Rh", "Rh", "Rh", "Rh", "Rh", "Zr", "Zr", "Zr", "Zr", "Rh", "Rh", "Rh", "Rh", "Rh", "Rh", "Rh", "Rh", "Rh", "Rh", "Rh", "Rh", "Zr", "Zr", "Zr", "Zr", "Rh", "Rh", "Rh", "Rh"], "cartesian_positions_angstrom": [[2.004, 4.002, -15.279], [2.004, 8.004, -15.279], [6.006, 8.004, -15.279], [6.006, 4.002, -15.279], [4.005, 2.0, -15.254], [4.005, 6.003, -15.254], [8.008, 2.0, -15.254], [8.008, 6.003, -15.254], [2.004, 6.003, -13.562], [2.004, 2.001, -13.562], [6.006, 6.003, -13.562], [6.006, 2.001, -13.562], [8.008, 4.002, -13.248], [4.005, -0.001, -13.248], [8.008, -0.001, -13.248], [4.005, 4.002, -13.248], [8.007, 2.001, -11.33], [8.007, 6.004, -11.33], [4.005, 6.004, -11.33], [4.005, 2.001, -11.33], [2.003, 6.004, -9.904], [6.006, 6.004, -9.904], [6.006, 2.002, -9.904], [2.003, 2.002, -9.904], [2.001, 4.004, -8.497], [6.003, 4.004, -8.496], [6.003, 8.006, -8.497], [2.001, 8.006, -8.497], [8.005, 4.003, -7.08], [4.002, 4.003, -7.08], [8.005, 0.001, -7.08], [4.003, 0.001, -7.08], [4.003, 6.005, -5.662], [4.003, 2.002, -5.662], [0.0, 6.005, -5.662], [0.0, 2.002, -5.662], [6.004, 2.001, -4.245], [6.004, 6.004, -4.245], [2.001, 2.001, -4.245], [2.001, 6.004, -4.245], [6.004, 4.002, -2.83], [6.004, 8.005, -2.83], [2.001, 4.002, -2.83], [2.001, 8.005, -2.83], [0.0, 0.0, -1.415], [0.0, 4.002, -1.415], [4.002, 0.0, -1.415], [4.002, 4.002, -1.415], [0.0, 2.001, 0.0], [0.0, 6.004, 0.0], [4.002, 2.001, 0.0], [4.002, 6.004, 0.0], [2.001, 6.004, 1.415], [2.001, 2.001, 1.415], [6.004, 6.004, 1.415], [6.004, 2.001, 1.415], [2.001, 8.005, 2.83], [2.001, 4.002, 2.83], [6.004, 8.005, 2.83], [6.004, 4.002, 2.83], [4.002, 4.002, 4.245], [4.002, 0.0, 4.245], [8.005, 4.002, 4.245], [8.005, 0.0, 4.245], [4.001, 6.003, 5.663], [4.001, 2.001, 5.663], [-0.001, 6.003, 5.663], [-0.001, 2.001, 5.663], [2.0, 2.0, 7.083], [2.0, 6.003, 7.083], [6.002, 2.0, 7.083], [6.002, 6.003, 7.083], [1.998, 4.001, 8.501], [1.998, -0.001, 8.501], [6.001, 4.001, 8.501], [6.001, -0.001, 8.501], [4.0, 4.002, 9.908], [4.0, -0.001, 9.908], [-0.003, 4.002, 9.908], [-0.003, -0.001, 9.908], [8.002, 2.0, 11.336], [8.002, 6.003, 11.336], [3.999, 6.003, 11.336], [3.999, 2.0, 11.336], [1.998, 6.003, 13.255], [6.0, 6.003, 13.255], [6.0, 2.0, 13.255], [1.998, 2.001, 13.255], [3.999, -0.001, 13.569], [8.002, -0.001, 13.569], [3.999, 4.002, 13.569], [8.001, 4.002, 13.569], [-0.002, 2.0, 15.261], [4.0, 6.003, 15.261], [-0.002, 6.003, 15.261], [4.0, 2.0, 15.261], [1.998, 4.002, 15.286], [6.001, -0.001, 15.286], [1.998, -0.001, 15.286], [6.001, 4.002, 15.286], [8.002, 4.002, 17.271], [8.002, -0.001, 17.271], [3.999, 4.002, 17.271], [3.999, -0.001, 17.271], [1.998, 6.003, 17.224], [1.998, 2.001, 17.224], [6.001, 6.003, 17.224], [6.001, 2.001, 17.224], [1.998, 4.002, 19.159], [1.998, -0.0, 19.159], [6.001, 4.002, 19.159], [6.001, -0.0, 19.159], [-0.003, 6.003, 19.156], [-0.003, 2.001, 19.156], [3.999, 6.003, 19.156], [3.999, 2.001, 19.156], [8.002, 4.002, 21.043], [8.002, -0.0, 21.043], [3.999, 4.002, 21.043], [3.999, -0.0, 21.043], [1.998, 6.003, 21.09], [1.998, 2.001, 21.09], [6.001, 6.003, 21.09], [6.001, 2.001, 21.09]]}}, {"contact_face": "(100)", "contact_strains_percent": [1.9, 1.9], "area_angstrom2": 80.1, "formula": "Be41Rh50Te45Zr18", "electron_barrier_eV": 2.3, "hole_barrier_eV": 0.11, "interface_energy_J_per_m2": 0.69, "rough_electron_barriers_at_the_semiconductors_upper_and_lower_faces_from_the_field_in_its_middle_eV": [2.18, 2.42], "k_mesh": [4, 4, 1], "largest_force_eV_per_angstrom": 0.099, "relaxation_settled": true, "thickest_mixed_layer_angstrom": 3.5, "contact_atoms": 68, "contact_atoms_over_3.6_angstrom_from_the_semiconductors": 34, "structure_from_the_learned_potential": {"lattice_angstrom": [[4.002, 8.005, 0.0], [-8.005, 4.002, 0.0], [-3.214, -0.405, 38.272]], "species": ["Rh", "Rh", "Rh", "Rh", "Rh", "Rh", "Rh", "Rh", "Rh", "Rh", "Be", "Be", "Zr", "Zr", "Zr", "Zr", "Rh", "Rh", "Rh", "Rh", "Te", "Te", "Te", "Te", "Rh", "Te", "Be", "Be", "Be", "Te", "Te", "Te", "Te", "Te", "Be", "Be", "Be", "Be", "Be", "Te", "Te", "Te", "Te", "Te", "Be", "Be", "Be", "Be", "Be", "Te", "Te", "Te", "Te", "Te", "Be", "Be", "Be", "Be", "Be", "Te", "Te", "Te", "Te", "Te", "Be", "Be", "Be", "Be", "Be", "Te", "Te", "Te", "Te", "Te", "Be", "Be", "Be", "Be", "Be", "Te", "Te", "Te", "Te", "Te", "Be", "Be", "Be", "Be", "Be", "Te", "Te", "Te", "Te", "Te", "Be", "Be", "Be", "Be", "Te", "Te", "Te", "Te", "Te", "Rh", "Rh", "Rh", "Zr", "Rh", "Zr", "Rh", "Zr", "Zr", "Be", "Be", "Rh", "Rh", "Rh", "Rh", "Rh", "Rh", "Rh", "Rh", "Rh", "Rh", "Zr", "Zr", "Zr", "Zr", "Zr", "Rh", "Rh", "Rh", "Rh", "Rh", "Rh", "Rh", "Rh", "Rh", "Rh", "Rh", "Rh", "Rh", "Rh", "Rh", "Zr", "Zr", "Zr", "Zr", "Zr", "Rh", "Rh", "Rh", "Rh", "Rh"], "cartesian_positions_angstrom": [[-1.755, 7.689, -15.376], [0.996, 7.274, -15.318], [0.585, 4.53, -15.293], [-2.2, 4.822, -15.289], [-4.696, 8.186, -15.296], [-4.244, 10.942, -15.231], [-5.18, 5.238, -15.201], [0.132, 1.754, -15.181], [-2.662, 2.097, -15.178], [-1.432, 10.511, -15.155], [-3.458, 6.475, -14.674], [-0.669, 6.1, -14.157], [-2.967, 9.124, -13.5], [2.511, 8.556, -13.389], [-6.133, 6.984, -13.4], [-3.822, 3.782, -13.392], [2.111, 5.76, -13.314], [-0.262, 8.548, -13.328], [-0.941, 3.587, -13.307], [-6.785, 4.088, -13.212], [-0.135, 6.108, -11.813], [-3.908, 6.245, -11.501], [-4.122, 10.42, -11.322], [0.022, 2.051, -11.308], [-1.962, 8.126, -11.15], [0.038, 9.97, -11.112], [-5.802, 6.139, -9.846], [-2.017, 9.966, -9.638], [-2.028, 1.952, -9.509], [-1.97, 4.123, -8.573], [2.003, 4.106, -8.572], [-5.987, 4.069, -8.501], [2.001, 7.875, -8.474], [-2.043, 7.958, -8.401], [0.008, 3.988, -7.147], [-3.908, 4.003, -7.102], [-4.108, 7.99, -7.098], [-0.05, 0.026, -7.061], [0.051, 8.008, -7.07], [0.0, 10.016, -5.656], [-4.006, 5.997, -5.652], [-3.999, 10.004, -5.654], [0.002, 2.017, -5.651], [0.001, 5.988, -5.655], [2.001, 6.004, -4.245], [-2.001, 2.001, -4.245], [-2.001, 6.004, -4.245], [-2.001, 10.006, -4.245], [-6.004, 6.004, -4.245], [2.001, 8.005, -2.83], [-2.001, 4.002, -2.83], [-2.001, 8.005, -2.83], [-6.004, 4.002, -2.83], [-6.004, 8.005, -2.83], [-4.002, 8.005, -1.415], [0.0, 0.0, -1.415], [0.0, 4.002, -1.415], [0.0, 8.005, -1.415], [-4.002, 4.002, -1.415], [-4.002, 10.006, 0.0], [0.0, 2.001, 0.0], [0.0, 6.004, 0.0], [0.0, 10.006, 0.0], [-4.002, 6.004, 0.0], [-2.001, 6.004, 1.415], [-2.001, 10.006, 1.415], [-6.004, 6.004, 1.415], [2.001, 6.004, 1.415], [-2.001, 2.001, 1.415], [-2.001, 8.005, 2.83], [-6.004, 4.002, 2.83], [-6.004, 8.005, 2.83], [2.001, 8.005, 2.83], [-2.001, 4.002, 2.83], [0.0, 4.002, 4.245], [0.0, 8.005, 4.245], [-4.002, 4.002, 4.245], [-4.002, 8.005, 4.245], [4.002, 8.005, 4.245], [-0.023, 6.002, 5.654], [-0.002, 10.002, 5.646], [-4.012, 6.002, 5.658], [-3.97, 10.01, 5.651], [-0.001, 1.999, 5.676], [2.003, 5.927, 7.016], [-2.027, 2.026, 7.066], [-2.024, 6.072, 7.109], [-1.963, 9.954, 7.109], [-5.999, 6.038, 7.114], [2.031, 7.965, 8.412], [-5.928, 8.019, 8.473], [-2.109, 4.029, 8.524], [-2.093, 8.028, 8.552], [-5.915, 3.973, 8.555], [0.029, 3.984, 9.628], [-0.035, 7.934, 9.675], [-7.966, 3.976, 9.794], [-4.01, 3.996, 10.172], [0.115, 2.01, 11.101], [-0.14, 5.936, 11.165], [0.302, 9.8, 11.352], [-4.392, 10.083, 11.406], [-4.262, 6.464, 11.687], [-4.012, 4.085, 12.632], [-6.39, 6.123, 13.265], [2.204, 7.66, 13.318], [1.618, 4.907, 13.33], [-3.466, 8.375, 13.35], [-1.548, 2.518, 13.378], [-1.275, 5.318, 13.43], [-0.733, 8.043, 13.428], [-2.84, 11.363, 13.43], [-3.79, 5.846, 14.097], [-4.256, 2.827, 14.564], [-0.219, 0.895, 15.172], [-4.657, 10.111, 15.186], [0.144, 3.673, 15.208], [0.538, 6.464, 15.225], [1.007, 9.168, 15.236], [-1.937, 9.634, 15.272], [-2.632, 4.14, 15.293], [-5.42, 4.602, 15.278], [-5.06, 7.352, 15.298], [-2.271, 6.922, 15.35], [1.747, 4.898, 17.205], [-0.638, 8.101, 17.23], [-3.058, 11.325, 17.187], [-1.449, 2.478, 17.192], [-3.872, 5.71, 17.255], [-6.682, 6.115, 17.191], [-1.026, 5.286, 17.206], [-3.489, 8.52, 17.237], [2.176, 7.664, 17.188], [-4.259, 2.873, 17.168], [0.146, 3.688, 19.138], [-2.243, 6.911, 19.126], [-4.654, 10.113, 19.146], [0.956, 9.292, 19.12], [-5.473, 4.483, 19.136], [-5.071, 7.308, 19.161], [0.555, 6.499, 19.125], [-1.856, 9.709, 19.13], [-0.258, 0.886, 19.132], [-2.647, 4.077, 19.118], [1.756, 4.929, 21.052], [-0.638, 8.112, 21.072], [-3.075, 11.296, 21.072], [-1.473, 2.488, 21.051], [-3.842, 5.671, 21.007], [-6.689, 6.078, 21.096], [-1.047, 5.32, 21.036], [-3.416, 8.541, 21.074], [2.123, 7.693, 21.09], [-4.248, 2.856, 21.065]]}, "structure_relaxed_in_r2scan": {"lattice_angstrom": [[4.002, 8.005, 0.0], [-8.005, 4.002, 0.0], [-3.208, -0.413, 38.267]], "species": ["Rh", "Rh", "Rh", "Rh", "Rh", "Rh", "Rh", "Rh", "Rh", "Rh", "Be", "Be", "Zr", "Zr", "Zr", "Zr", "Rh", "Rh", "Rh", "Rh", "Te", "Te", "Te", "Te", "Rh", "Te", "Be", "Be", "Be", "Te", "Te", "Te", "Te", "Te", "Be", "Be", "Be", "Be", "Be", "Te", "Te", "Te", "Te", "Te", "Be", "Be", "Be", "Be", "Be", "Te", "Te", "Te", "Te", "Te", "Be", "Be", "Be", "Be", "Be", "Te", "Te", "Te", "Te", "Te", "Be", "Be", "Be", "Be", "Be", "Te", "Te", "Te", "Te", "Te", "Be", "Be", "Be", "Be", "Be", "Te", "Te", "Te", "Te", "Te", "Be", "Be", "Be", "Be", "Be", "Te", "Te", "Te", "Te", "Te", "Be", "Be", "Be", "Be", "Te", "Te", "Te", "Te", "Te", "Rh", "Rh", "Rh", "Zr", "Rh", "Zr", "Rh", "Zr", "Zr", "Be", "Be", "Rh", "Rh", "Rh", "Rh", "Rh", "Rh", "Rh", "Rh", "Rh", "Rh", "Zr", "Zr", "Zr", "Zr", "Zr", "Rh", "Rh", "Rh", "Rh", "Rh", "Rh", "Rh", "Rh", "Rh", "Rh", "Rh", "Rh", "Rh", "Rh", "Rh", "Zr", "Zr", "Zr", "Zr", "Zr", "Rh", "Rh", "Rh", "Rh", "Rh"], "cartesian_positions_angstrom": [[-1.786, 7.702, -15.356], [1.006, 7.287, -15.325], [0.594, 4.514, -15.291], [-2.227, 4.832, -15.292], [-4.69, 8.176, -15.291], [-4.235, 10.934, -15.204], [-5.16, 5.242, -15.219], [0.144, 1.761, -15.186], [-2.663, 2.116, -15.187], [-1.443, 10.503, -15.111], [-3.466, 6.48, -14.59], [-0.667, 6.094, -14.186], [-2.968, 9.104, -13.463], [2.507, 8.588, -13.422], [-6.113, 6.984, -13.411], [-3.828, 3.777, -13.41], [2.11, 5.759, -13.302], [-0.275, 8.486, -13.314], [-0.946, 3.591, -13.286], [-6.836, 4.122, -13.139], [-0.128, 6.08, -11.824], [-3.895, 6.293, -11.494], [-4.191, 10.508, -11.334], [0.05, 2.057, -11.314], [-1.928, 8.132, -11.111], [0.081, 9.935, -11.149], [-5.792, 6.144, -9.845], [-2.073, 9.985, -9.666], [-2.035, 1.941, -9.526], [-1.963, 4.097, -8.564], [2.002, 4.106, -8.546], [-5.972, 4.076, -8.519], [2.0, 7.889, -8.438], [-2.053, 7.986, -8.391], [0.006, 3.98, -7.13], [-3.907, 3.994, -7.097], [-4.102, 7.996, -7.073], [-0.03, 0.015, -7.051], [0.039, 8.006, -7.047], [-0.003, 10.017, -5.657], [-4.004, 5.992, -5.66], [-3.998, 10.005, -5.653], [0.007, 2.011, -5.655], [-0.003, 5.984, -5.662], [2.001, 6.004, -4.245], [-2.001, 2.001, -4.245], [-2.001, 6.004, -4.245], [-2.001, 10.006, -4.245], [-6.004, 6.004, -4.245], [2.001, 8.005, -2.83], [-2.001, 4.002, -2.83], [-2.001, 8.005, -2.83], [-6.004, 4.002, -2.83], [-6.004, 8.005, -2.83], [-4.002, 8.005, -1.415], [0.0, 0.0, -1.415], [0.0, 4.002, -1.415], [0.0, 8.005, -1.415], [-4.002, 4.002, -1.415], [-4.002, 10.006, 0.0], [0.0, 2.001, 0.0], [0.0, 6.004, 0.0], [0.0, 10.006, 0.0], [-4.002, 6.004, 0.0], [-2.001, 6.004, 1.415], [-2.001, 10.006, 1.415], [-6.004, 6.004, 1.415], [2.001, 6.004, 1.415], [-2.001, 2.001, 1.415], [-2.001, 8.005, 2.83], [-6.004, 4.002, 2.83], [-6.004, 8.005, 2.83], [2.001, 8.005, 2.83], [-2.001, 4.002, 2.83], [0.0, 4.002, 4.245], [0.0, 8.005, 4.245], [-4.002, 4.002, 4.245], [-4.002, 8.005, 4.245], [4.002, 8.005, 4.245], [-0.018, 6.002, 5.658], [0.002, 10.007, 5.654], [-4.005, 6.003, 5.664], [-3.972, 10.01, 5.658], [-0.003, 1.998, 5.677], [2.007, 5.934, 7.017], [-2.021, 2.034, 7.064], [-2.012, 6.072, 7.096], [-1.964, 9.955, 7.095], [-6.001, 6.03, 7.089], [2.034, 7.979, 8.424], [-5.935, 8.008, 8.461], [-2.096, 4.042, 8.539], [-2.081, 8.028, 8.542], [-5.923, 3.974, 8.552], [0.039, 3.982, 9.643], [-0.026, 7.952, 9.669], [-7.968, 3.997, 9.789], [-4.02, 4.011, 10.152], [0.095, 2.02, 11.118], [-0.09, 5.963, 11.182], [0.276, 9.82, 11.356], [-4.365, 10.085, 11.404], [-4.262, 6.476, 11.651], [-4.084, 4.094, 12.627], [-6.37, 6.102, 13.244], [2.2, 7.62, 13.236], [1.613, 4.9, 13.368], [-3.461, 8.378, 13.332], [-1.549, 2.515, 13.408], [-1.274, 5.305, 13.399], [-0.73, 8.072, 13.44], [-2.822, 11.348, 13.436], [-3.805, 5.863, 14.097], [-4.252, 2.83, 14.598], [-0.225, 0.893, 15.138], [-4.656, 10.108, 15.177], [0.14, 3.685, 15.209], [0.534, 6.48, 15.212], [1.012, 9.177, 15.251], [-1.931, 9.632, 15.292], [-2.621, 4.147, 15.291], [-5.438, 4.607, 15.273], [-5.064, 7.358, 15.295], [-2.25, 6.915, 15.34], [1.745, 4.89, 17.208], [-0.641, 8.085, 17.24], [-3.073, 11.326, 17.2], [-1.428, 2.476, 17.197], [-3.868, 5.712, 17.257], [-6.67, 6.11, 17.191], [-1.031, 5.285, 17.219], [-3.494, 8.504, 17.23], [2.165, 7.648, 17.184], [-4.25, 2.882, 17.169], [0.156, 3.685, 19.134], [-2.25, 6.9, 19.136], [-4.656, 10.095, 19.139], [0.957, 9.297, 19.114], [-5.472, 4.482, 19.138], [-5.068, 7.3, 19.156], [0.562, 6.498, 19.13], [-1.854, 9.704, 19.124], [-0.252, 0.874, 19.134], [-2.654, 4.075, 19.113], [1.764, 4.932, 21.057], [-0.63, 8.104, 21.062], [-3.079, 11.276, 21.066], [-1.472, 2.484, 21.029], [-3.834, 5.67, 21.011], [-6.677, 6.078, 21.09], [-1.047, 5.314, 21.029], [-3.416, 8.53, 21.072], [2.119, 7.688, 21.091], [-4.246, 2.856, 21.062]]}}], "notes_on_the_results": {"notes": ["in cells 1 and 2 the two interfaces together are rich in the semiconductor's anions, as the search could choose among a face's endings and add atoms; a real contact with fewer to draw on could have another barrier", "the chemical potentials given are in the middle of the range that the two crystals allow; the search could add or remove atoms at those, as if from a reservoir, and the interface energy includes what that gained; had the two crystals been their only source, with pure elements left over, the same cells would give about 1.1 J/m², or less if those elements reacted in turn", "at hole barriers under 0.00 eV the Fermi level is inside r²SCAN's own valence band, whose holes may hold the barrier up", "in 1 of its 2 cells the two crystals have mixed, so the interface isn't abrupt: the barrier there is that of the mixed layer found, and not of the contact's own crystal and face, and the interface energy includes the heat of that reaction, as far as this thin cell and short search let it go"]}, "run_times": ["structure search with the learned potential PET-MAD, 3 runs (118 to 154 atoms): 701 to 1,092 s each on 16 vCPUs (AMD EPYC).", "r²SCAN relaxation in our DFT code, 2 runs (124 to 154 atoms): 152 to 220 s each on 16 vCPUs (AMD EPYC, Intel Xeon).", "r²SCAN single point in our DFT code (124 atoms): 1,054 s on 16 vCPUs (Intel Xeon).", "r²SCAN single point in our DFT code (154 atoms): 202 s on 60 vCPUs (AMD EPYC)."]}